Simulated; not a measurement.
{"formula": "Pt2B", "space_group": "P6_3/mmc", "property": "Raman spectrum", "method": {"name": "harmonic modes at Γ, from force constants by perturbation theory in r²SCAN", "program": "The DFT code, with our own scripts for the modes and their symmetries", "known_error": "In our tests on 8 metals, half of 23 measured Raman lines were met within 2.1%, but three were 13 to 15% off."}, "notes": ["Only a few kinds of bond are examined in naming a mode's motion, so it may also stretch others.", "The lines' areas aren't calculated.", "A negative frequency is an imaginary one.", "The k-points can move a metal's low modes far: in our tests a denser mesh raised one by half in one metal, and made a large imaginary one real in another.", "The values leave out spin–orbit coupling.", "The remaining notes are on the crystal's structure and ground state.", "A real form can lie above another if it is made at high pressure or temperature. DFT can also misrank two forms, as r²SCAN puts rutile above anatase, and hcp Co above bcc."], "caution": "Some of these results are doubtful; see the notes after them.", "values": {"lines_allowed_by_symmetry": 4, "strongest_line_cm-1": null, "strongest_line_percent_of_area": null, "strongest_line_efficiency_1e-9_per_cm_per_sr": null, "total_efficiency_1e-9_per_cm_per_sr": null, "lines": [{"frequency_cm-1": -13, "symmetry": "E2g", "kinetic_energy_and_motion": "Pt 98%"}, {"frequency_cm-1": 40, "symmetry": "E1g", "kinetic_energy_and_motion": "Pt 100%"}, {"frequency_cm-1": 201, "symmetry": "A1g", "kinetic_energy_and_motion": "Pt 100%"}, {"frequency_cm-1": 418, "symmetry": "E2g", "kinetic_energy_and_motion": "B 98%; stretches Pt–B"}], "optical_modes_by_where_symmetry_allows_them": {"Raman": "A1g + E1g + 2E2g", "infrared": "A2u + E1u", "neither Raman nor infrared": "2B1g + B2u + E2u"}}, "structure": {"cell": {"a": 2.928, "c": 10.333}, "sites": [["Pt", "4f", "1/3", "2/3", 0.6162], ["B", "2c", "1/3", "2/3", 0.25]], "relaxed_in": "r²SCAN", "starting_structure": "a calculated one from the Materials Project"}, "ground_state": {"method": "r²SCAN", "program": "dft", "energy_above_hull_meV_per_atom": 91, "magnetic_order": "none"}, "notes_on_the_results": {"notes": ["In r²SCAN the crystal has no gap, so any laser would be in resonance.", "The lowest frequency is too near zero to tell whether the crystal would distort, since for such a vibration a real one under 44 cm⁻¹ can't be told from an imaginary one.", "Its harmonic spectrum, by frozen waves, has a mode of 11i cm⁻¹ at Γ, so the crystal may distort at 0 K, and all of this is for the undistorted structure.", "The remaining notes are on the crystal's structure and ground state.", "The crystal lies 91 meV per atom above another structure of this formula, one built by analogy with a form of Pd₂B, in space group Pnnm."]}, "run_times": {"this_property": ["r²SCAN DFPT Γ-point phonons with their ground state (6 atoms, 1,445 k-points): 2.1 min on 16 vCPUs (AMD EPYC)."]}}